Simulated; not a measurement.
{"formula": "Fe3P", "space_group": "I-4", "property": "the elastic constants, and the bulk, shear and Young's moduli", "method": {"name": "small strains, starting from the crystal as relaxed in vdW-DF3-opt2", "program": "VASP 6.6.1", "run_in": "vdW-DF3-opt2", "as_run": ["VASP strained the relaxed crystal, in vdW-DF3-opt2."], "in_general": "The cell is strained slightly along each independent direction, its atoms are relaxed, and the elastic constants are read from the stresses, in the ground state's own method and magnetic order. The moduli are Hill's means for a dense polycrystal at 0 K. They say how a perfect crystal gives at first, and nothing of when it yields or breaks. Our DFT code, VASP or ABINIT gives the forces and stresses, and our own scripts fit the constants to them. Outside our DFT code they also relax the atoms, and they correct VASP's stress for its cutoff."}, "notes": ["VASP strained the relaxed crystal, in vdW-DF3-opt2."], "structure": {"cell": {"a": 8.97, "c": 4.344}, "sites": [["Fe", "8g", 0.0311, 0.1378, 0.2391], ["Fe", "8g", 0.0779, 0.606, 0.0175], ["Fe", "8g", 0.1705, 0.7204, 0.4914], ["P", "8g", 0.0447, 0.2096, 0.7433]], "relaxed_in": "vdW-DF3-opt2", "starting_structure": "a calculated one from the Materials Project"}, "values": {"bulk_modulus_in_GPa": null, "shear_modulus_in_GPa": null, "Young's_modulus_in_GPa": null}, "notes_on_the_results": {"notes": ["Stiffness: no result. A strained cell's calculation didn't finish."]}, "run_times": {"this_calculation": ["The learned potential PET-OMat, finite-difference Hessian to precondition DFT's relaxation, 3 runs (16 atoms): 15 to 19 s each on 4 vCPUs (AMD EPYC), summing to 51 s.", "VASP, vdW-DF3-opt2 relaxation in a fixed cell for the elastic constants, 2 runs (16 atoms, 10×10×10 k-mesh, spin-polarised, 4 steps): 2.3 to 3.3 h each on 32 vCPUs (AMD EPYC).", "VASP, vdW-DF3-opt2 relaxation in a fixed cell for the elastic constants, unfinished (16 atoms, 10×10×10 k-mesh, spin-polarised): 10 h on 32 vCPUs (AMD EPYC).", "Together these used 500 vCPU-hours."]}}